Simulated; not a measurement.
{"formula": "Ni7GeSi2", "space_group": "I4/mmm", "property": "plasma frequency and Fermi velocity", "method": {"name": "r²SCAN", "program": "The DFT code and BoltzTraP2 26.3.1", "known_error": "In our tests on 28 metals, its plasma frequencies missed the measured ones by 13% in the median and were mostly too high, most of all in the magnets Fe and FeSn, at 1.7 and 2.6 times the measured."}, "notes": ["BoltzTraP2 interpolated the bands from 180 irreducible k-points. The sums over the Fermi surface are at 300 K, without spin–orbit coupling. The plasma frequency is Drude's, unscreened. All electrons are taken to have one mean free path λ, which isn't calculated. Correlations that make electrons heavier are left out."], "structure": {"cell": {"a": 3.647, "c": 17.551}, "sites": [["Ni", "2a", 0, 0, 0], ["Ni", "4d", 0, 0.5, 0.25], ["Ni", "8g", 0, 0.5, 0.0965], ["Ge", "2b", 0, 0, 0.5], ["Si", "4e", 0, 0, 0.1721]], "relaxed_in": "r²SCAN", "starting_structure": "a calculated one from the Alexandria database"}, "values": {"plasma_frequency_eV": 4.43, "rms_fermi_velocity_1e5_m_per_s": 4.65, "resistivity_times_mean_free_path_1e-16_ohm_m2": 12.0, "lowest_plasma_frequency_eV": 4.26, "highest_plasma_frequency_eV": 4.76, "resistivity_times_mean_free_path_along_best_axis_1e-16_ohm_m2": 10.0, "resistivity_times_mean_free_path_along_worst_axis_1e-16_ohm_m2": 13.3}, "ground_state": {"method": "r²SCAN", "program": "dft", "energy_above_hull_meV_per_atom": 83, "magnetic_order": "none"}, "notes_on_the_results": {"notes": ["The plasma frequency is 4.26 eV in the ab plane and 4.76 along c, with a root mean square of 4.43. On their own k-mesh, these sums have 0.41 states per eV and atom at the Fermi level.", "The resistivity times λ is 13.3 × 10⁻¹⁶ Ω m² in the ab plane and 10.0 along c, with a harmonic mean of 12.0."]}, "run_times": {"this_property": ["r²SCAN single point with band energies (10 atoms, 512 k-points, bands at 72 k-points): 23 s on 4 vCPUs (Intel Xeon).", "r²SCAN single point with band energies, 2 runs (10 atoms, 512 k-points): 13 s (bands at 320 k-points) and 14 s (bands at 180 k-points) on 16 vCPUs.", "BoltzTraP2, band interpolation and Boltzmann transport, 2 runs (10 atoms, 10 bands): 5 s (180 irreducible k-points) and 6 s (72 irreducible k-points) on 4 vCPUs (AMD EPYC).", "Together these used 9.5 vCPU-minutes."]}}